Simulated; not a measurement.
{"step": "RhH(PF3)3* → Rh(PF3)3* + H*", "face": "Rh(111)", "about": "Part of a network of reactions for the thermal atomic layer deposition of Rh on itself. The slab was cut from the crystal at rev-vdW-DF2's lattice (a = 3.811 Å), and is 6.6 Å thick, with its lowest 50% of atoms held. In rev-vdW-DF2's tests of this slab with Cl, CO and an adatom, a finer k-mesh than the energies' moved an energy of adsorption by up to 0.01 eV (0.6%), a wider cell (where the site was the same) by 0.04 eV (2.1%), and more held layers by 0.06 eV (3.0%), where the percentages are of those energies' mean size. The clean slab has no moment in rev-vdW-DF2, but r²SCAN+rVV10 has a magnetic state that is 3 meV an atom lower, which isn't used.", "method": "Plane-wave PAW DFT in our DFT code. rev-vdW-DF2 made the structures and vibrations, from starts that learned potentials proposed, and r²SCAN+rVV10, optB88-vdW and RPBE are single points on those structures. optB88-vdW is close kin to rev-vdW-DF2, so their agreement shows little, and RPBE has no dispersion, so it binds large fragments too weakly. A star marks what is adsorbed. Each fragment is alone in its cell on a clean face, where a film that grows is crowded and rough. Energies are electronic, with no zero-point energy unless they say so. The slab is Rh100, with its lowest 50 atoms held, in a cell of 1.57 nm² by 25 Å, with a dipole correction. Its k-mesh is 2×2 shifted for structures and 3×3 for energies, which are extrapolated from a Gaussian smearing of 0.2 eV. Each energy had a search for lower electronic states. rev-vdW-DF2's also tested for a magnet, and the other methods have spin only where it found one. Wavenumbers are with the slab held still, so by the reduced mass the stretch of a bond to one of its atoms is too low, by up to about half where that atom is much the lighter. Reactants and products are each at their lowest found, and apart, from runs that aren't among those timed here. Atoms count as bonded within 1.22 times the sum of their covalent radii plus 0.1 Å, and hollows of different stacking aren't told apart.", "search": "The learned potential PET-MAD began 18 scans and 40 guesses with the bonds half made, and refined the lowest, which it also tried at 24 other places. Another learned potential climbed from 32 copies of the lowest tops. DFT tried 3 of the lowest paths, and a lower one may exist. Moves between sites and conformers are taken to be faster than the step. One calculator jumped between all these structures, which is the likely cause of any warning on its trajectory's energy.", "known_errors": ["Against 15 barriers of small molecules on Ru, Rh, Ir and NiAl, derived from measurements (three are those of functionals that match molecular beams, one of them RPBE), the mean absolute error was 0.41 eV (46% of the mean size) in rev-vdW-DF2, 0.50 (55%) in r²SCAN+rVV10, 0.35 (39%) in optB88-vdW and 0.16 (18%) in RPBE. On average rev-vdW-DF2 put the 7 from the gas 0.56 eV (77%) too low, the 5 splittings on the surface 0.29 eV (31%) too low and the 3 recombinations 0.28 eV (22%) too high. In rev-vdW-DF2, 29 differences between them of over 0.2 eV (0.87 on average) were 58% off, and 86% had the right sign. So rev-vdW-DF2 missed our pass mark (0.2 eV and 25%, with differences under 50% off and 85% right in sign). RPBE met it. Trends between faces are barely tested. No measured case had a halogen, a precursor or a large ligand, or was on Mo or a silicide.", "In all 26 whole reactions that were checked against tabulated enthalpies (of metal halides, carbonyls and RuO₄), all four methods put the way from the gaseous precursor to the film too far uphill, by a mean 1.6 to 1.9 eV a molecule (47% to 57% of the mean size). Their spread doesn't show this error, and how it's shared among the steps is unknown.", "A random 162 steps were searched again on PET-MAD alone, about three times as hard and from another seed. In rev-vdW-DF2 its top was over 0.1 eV lower (about 14% of a typical barrier) in 24, and that much higher in 11. Only 10 of the lower ones were converged saddles that lead to the products, and those were at most 0.5 eV lower.", "As a test of the program alone, VASP made r²SCAN+rVV10 single points on the same structures for 1099 steps of smaller fragments without spin. Its barriers differed from our DFT code's by a mean 0.004 eV (0.6% of their mean size), and by at most 0.03."], "outcome": "The top is a saddle that was converged on DFT's forces, with a negative curvature along its mode. DFT relaxations from its two sides gave the structures before and after it. Those could stop at 0.05 eV/Å, so either may be a shelf and no true minimum.", "top_above_the_reactants_eV": {"rev-vdW-DF2": 0.0, "r²SCAN+rVV10": 0.0, "optB88-vdW": 0.0, "RPBE": 0.0, "range": "0.00 eV, of values near zero (0.00 eV without RPBE)"}, "reaction_energy_eV": {"rev-vdW-DF2": -0.35, "r²SCAN+rVV10": -0.54, "optB88-vdW": -0.35, "RPBE": -0.18, "range": "0.36 eV, 101% of their mean size (0.19 eV without RPBE)", "signs": "agree"}, "rates": {"about": "By transition-state theory, at kT/h over the highest in free energy of the top and the two sides, with no tunnelling, diffusion or count of equivalent paths. Where two fragments meet, a constant is per site, and is to be multiplied by both coverages. The adsorbate's atoms vibrate harmonically on a rigid slab, with imaginary modes and those under 50 cm⁻¹ raised to that, which understates the entropy of what is loosely bound.", "°C": [200, 300, 400], "forward": {"rev-vdW-DF2_zero_point_change_to_the_top_eV": -0.02, "rev-vdW-DF2_prefactor_over_the_top_at_300_°C_per_s": "5.9e+12", "log10_rate_constant_per_s": {"rev-vdW-DF2": [12.9, 12.9, 12.9], "r²SCAN+rVV10": [12.9, 12.9, 12.9], "optB88-vdW": [12.9, 12.9, 12.9], "RPBE": [12.9, 12.9, 12.9], "range": [0.0, 0.0, 0.0], "range_without_RPBE": [0.0, 0.0, 0.0]}}, "backward": {"rev-vdW-DF2_zero_point_change_to_the_top_eV": -0.02, "rev-vdW-DF2_prefactor_over_the_top_at_300_°C_per_s": "1.3e+13", "log10_rate_constant_per_s": {"rev-vdW-DF2": [9.6, 10.2, 10.7], "r²SCAN+rVV10": [7.6, 8.6, 9.3], "optB88-vdW": [9.5, 10.2, 10.7], "RPBE": [11.4, 11.7, 12.0], "range": [3.8, 3.1, 2.7], "range_without_RPBE": [2.0, 1.6, 1.4]}}}, "in_rev-vdW-DF2": {"apart": {"RhH(PF3)3*": "Rh to 3 Rh; P to 1 Rh; H to 2 Rh", "Rh(PF3)3*": "Rh to 3 Rh; P to 1 Rh (×2)", "H*": "H to 3 Rh"}, "along_the_path": {"before": {"eV_against_the_top_on_the_structures_mesh": 0.0, "parting_Rh1–H14_Å": 1.97, "bonded": "Rh to 3 Rh; P to 1 Rh; H to 2 Rh"}, "top": {"eV_against_the_top_on_the_structures_mesh": 0.0, "parting_Rh1–H14_Å": 2.13, "bonded": "Rh to 3 Rh; P to 1 Rh; H to 2 Rh"}, "after": {"eV_against_the_top_on_the_structures_mesh": -0.04, "parting_Rh1–H14_Å": 2.65, "bonded": "Rh to 3 Rh; P to 1 Rh; H to 3 Rh"}}, "at_the_top": {"bonds_to_the_slab_Å": {"Rh1–Rh(s)": [2.61, 2.61, 2.85], "P3–Rh(s)": [2.4], "H14–Rh(s)": [1.78, 1.82]}, "own_bonds_Å": {"Rh1–P3": 2.31, "F2–P3": 1.63, "P3–F4": 1.6, "P3–F5": 1.61, "Rh1–P7": 2.2, "F6–P7": 1.57, "P7–F8": 1.58, "P7–F9": 1.58, "Rh1–P11": 2.22, "F10–P11": 1.57, "P11–F12": 1.58, "P11–F13": 1.58}, "bader_charge_e": -0.19, "bader_charges_e": {"Rh1": -0.09, "F2": -0.79, "P3": 2.29, "F4": -0.8, "F5": -0.8, "F6": -0.78, "P7": 2.44, "F8": -0.8, "F9": -0.8, "F10": -0.78, "P11": 2.46, "F12": -0.8, "F13": -0.79}, "work_function_eV": {"clean": 5.42, "with_it": 5.64}, "d_band_centre_of_the_bonded_atoms_when_clean_eV": -1.77, "largest_move_of_a_slab_atom_Å": 0.22, "wavenumbers_cm-1": "221i 20 24 30 32 38 40 56 63 68 77 111 129 172 172 175 186 195 204 245 259 290 303 337 350 351 359 405 477 483 496 683 724 766 796 818 824 825 834 834 865 1135", "structure_Å": "Rh1 0.00 0.00 2.18; F2 -1.78 -1.10 4.23; P3 -1.90 -1.24 2.61; F4 -1.94 -2.84 2.73; F5 -3.46 -0.86 2.71; F6 1.38 -1.07 4.94; P7 1.43 -1.19 3.37; F8 1.42 -2.77 3.29; F9 2.98 -0.96 3.19; F10 -0.31 1.42 5.15; P11 -0.51 1.63 3.61; F12 0.25 3.00 3.46; F13 -1.99 2.18 3.65; H14 0.91 1.62 1.15; Rh(s) 0.94 -1.09 0.01; Rh(s) -0.48 1.36 0.01; Rh(s) -1.78 -1.04 0.22; Rh(s) 2.28 1.29 0.06"}}, "notes": ["Whatever has over nine atoms other than H is in a wider cell than the rest. Each energy is taken against its own cell's clean slab."], "doubts": ["Some of these results are doubtful; see the notes after them."], "notes_on_the_results": {"doubts": ["Rh(PF3)3* is 0.13 eV higher in rev-vdW-DF2 in the lowest pose found with no bond past the usual limit."]}, "run_times": ["a search for a fragment's poses with the learned potential PET-MAD (114 atoms): 1,736 s on 16 vCPUs (AMD EPYC).", "a search for a step's saddles with the learned potential PET-MAD (114 atoms): 1,496 s on 16 vCPUs (AMD EPYC).", "rev-vdW-DF2 search for a saddle and its ends in our DFT code, with the learned potential PET-MAD choosing the steps, 3 runs (114 atoms): 1,011 to 2,778 s each on 16 vCPUs (AMD EPYC).", "rev-vdW-DF2 relaxation of a slab in our DFT code (100 atoms): 59 s on 16 vCPUs (AMD EPYC).", "rev-vdW-DF2 single point on a slab in our DFT code, with a search for lower electronic states, 3 runs (100 to 114 atoms): 37 to 1,557 s each on 16 vCPUs (AMD EPYC).", "r²SCAN+rVV10 single point on a slab in our DFT code, with a search for lower electronic states, 2 runs (100 to 114 atoms): 352 to 899 s each on 16 vCPUs (AMD EPYC, Intel Xeon).", "optB88-vdW single point on a slab in our DFT code, with a search for lower electronic states, 2 runs (100 to 114 atoms): 75 to 167 s each on 16 vCPUs (AMD EPYC).", "RPBE single point on a slab in our DFT code, with a search for lower electronic states, 2 runs (100 to 114 atoms): 57 to 127 s each on 16 vCPUs (AMD EPYC).", "searches for saddles and their ends with a learned potential, and not DFT (114 atoms): 18 s on one shared H100.", "rev-vdW-DF2 force constants of an adsorbate by finite differences in our DFT code, 3 runs (114 atoms): 1,249 to 1,421 s each on 16 vCPUs (AMD EPYC)."]}